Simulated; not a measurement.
{"formula": "Dy2Co(SO4)2(TeO3)2", "space_group": "P-1", "property": "surface energy and band edges", "of": {"face": "(0 0 1)", "termination": "Dy, with O at 0.47 Å beneath it as cut"}, "method": {"name": "r²SCAN+U (U = 2.3 eV on Co) on a slab, with HSE06 for the band edges that are marked so", "program": "our DFT code", "known_error": "Magnets with a gap are untested, and on ten faces of other crystals ionisation energies were on average 0.8 eV too low in r²SCAN and 0.4 eV off in HSE06, and up to 1.7 and 1.1 too low. No slab in those tests had a U."}, "notes": ["The slab was started in the crystal's magnetic order, and no other was tried at the face.", "The band edges are the crystal's own, and leave out the face's states in the gap.", "The moments are sizes, for each element's outermost atoms, however deep those lie. Each is within a sphere whose radius is about 0.4 of its atom's shortest bond, so a change in that bond at the face changes the value by that alone.", "The cut breaks 19.6 Dy–O (2.31 to 2.53 Å) bonds per nm², for the two new faces together.", "The band edges leave out the 4f levels of Dy, which may really lie in the gap and set the ionisation energy or the affinity.", "The slab is bare and stoichiometric. A learned potential (PET-OMat) chose its cut and starting positions, from which r²SCAN+U relaxed it, with its middle held. A reconstruction may have been missed.", "The values leave out spin–orbit coupling.", "The remaining notes are on the crystal's structure and ground state.", "Dy is calculated as trivalent, with its 4f electrons held in the core, so their moment and levels are left out. Its PAW file is pslibrary's, regenerated with an added f projector that was set by agreement with VASP.", "VASP's runs for spin–orbit coupling didn't start from the ground state's filling of the orbitals, and with a U they may have ended in others.", "In our tests on oxides, the gap in r²SCAN with a U missed measured ones by 0.5 eV on average, and was about as often too wide as too narrow.", "The ground state's values with spin–orbit coupling are our DFT code's without it, plus the changes that VASP finds in r²SCAN+U, since our DFT code can't add it with our PAW files that hold 4f electrons in the core.", "r²SCAN+U can choose the wrong magnetic order, or give one to a crystal that really has none."], "caution": "Some of these results are doubtful; see the notes after them.", "values": {"surface_energy_J_per_m2": 0.83, "ionisation_energy_eV": 7.0, "electron_affinity_eV": 3.33, "ionisation_energy_hse06_eV": 7.54, "electron_affinity_hse06_eV": 2.8, "gap_at_face_eV": 3.31, "empty_surface_states_below_conduction_bottom_eV": 0.35, "tensile_surface_stress_averaged_over_directions_N_per_m": 0.8, "outer_atoms_move_out_from_slab_middle_A": {"Dy": -0.5}, "moment_within_spheres_of_topmost_atoms_μB": {"Co": 2.53}, "their_moment_within_spheres_in_the_crystal_μB": {"Co": 2.61}}, "structure": {"cell": {"a": 5.258, "b": 7.797, "c": 8.08, "alpha": 64.59, "beta": 72.83, "gamma": 85.89}, "sites": [["Dy", "2i", 0.0795, 0.2512, 0.5183], ["Co", "1a", 0, 0, 0], ["Te", "2i", 0.4845, 0.7262, 0.1619], ["S", "2i", 0.2338, 0.7546, 0.7485], ["O", "2i", 0.0941, 0.5936, 0.7549], ["O", "2i", 0.1305, 0.7746, 0.929], ["O", "2i", 0.1787, 0.9251, 0.5858], ["O", "2i", 0.2494, 0.5603, 0.3967], ["O", "2i", 0.2521, 0.9221, 0.1699], ["O", "2i", 0.2759, 0.1945, 0.7484], ["O", "2i", 0.4777, 0.2703, 0.2874]], "relaxed_in": "r²SCAN+U (U = 2.3 eV on Co)", "starting_structure": "a calculated one from the Materials Project", "slab": {"atoms": 63, "thickness_A": 20.9, "surface_cell": {"a": 5.26, "b": 7.8, "gamma": 85.9}}}, "ground_state": {"method": "r²SCAN+U", "program": "our DFT code", "energy_above_hull_meV_per_atom": 0, "magnetic_order_without_4f_moments": "ferromagnetic", "kind_of_order_is_decided_in_this_method": false}, "notes_on_the_results": {"notes": ["Relaxing moves O atoms by up to 2.4 Å, so the values are of a face that has rearranged, and may no longer end as it was cut.", "In HSE06 the crystal and the slab may have their open shells in different states, so its band edges are less sure.", "In the slab's middle, the orbitals that have a U started from the crystal's own filling. Near its faces they went on from a thinner slab's, which had started from that too. The free atoms were slightly shaken. Some or all of the outer Co ions ended in another filling than the crystal's. The outer ions' other fillings weren't searched, and one may lie lower.", "Another cut of this face gives 0.64 J/m².", "The remaining notes are on the crystal's structure and ground state.", "The magnetic order is undecided, since the lowest states are too close to rank with confidence."]}, "run_times": {"this_property": ["The learned potential PET-OMat, first guess at the structure, which DFT may not use (21 atoms): 10 s on 4 vCPUs (AMD EPYC).", "The learned potential PET-OMat, screening and relaxations of candidate slabs, 3 runs (at most 96 atoms): from 2.5 min (1 face) to 11 min (14 faces) on 16 vCPUs (AMD EPYC), summing to 18 min.", "Our DFT code, r²SCAN+U relaxation in a fixed cell, 11 runs (spin-polarised): from 60 s (21 atoms, 48 k-points, 7 steps) to 11 min (126 atoms, 6 k-points, cell with vacuum, 8 steps) on 16 vCPUs (Intel Xeon), summing to 40 min.", "Our DFT code, r²SCAN+U single point, 14 runs (spin-polarised): from 10 s (21 atoms, 48 k-points) to 4.0 min (126 atoms, 6 k-points, cell with vacuum) on 16 vCPUs, summing to 16 min.", "Our DFT code, r²SCAN+U single point with band energies, 5 runs (spin-polarised): from 10 s (21 atoms, 24 k-points, bands at 1 k-point) to 11 min (126 atoms, 6 k-points, bands at 17 k-points, cell with vacuum) on 16 vCPUs (Intel Xeon), summing to 19 min.", "Our DFT code, HSE06 single point with band energies (21 atoms, 24 k-points, bands at 5 k-points, spin-polarised): 11 min on 16 vCPUs (Intel Xeon).", "Our DFT code, HSE06 single point, 2 runs (42 atoms, 6 k-points, spin-polarised, cell with vacuum): 64 to 67 min each on 16 vCPUs (Intel Xeon).", "Our DFT code, HSE06 single point, unfinished (84 atoms, 4 k-points, spin-polarised, cell with vacuum): 5.0 h on 32 vCPUs (Intel Xeon).", "Together these used 223 vCPU-hours.", "These runs were for 4 cuts of its faces together."]}}